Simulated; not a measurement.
{"formula": "Rb2TbTmTe4", "space_group": "P2/m", "property": "band gap", "method": {"name": "HSE06, without phonons or spin–orbit coupling", "program": "our DFT code", "known_error": "In our tests on six semiconductors with 4f electrons in the core, HSE06's gap was narrower than the measured one, mostly an edge of absorption, by 0.35 eV on average and by up to 0.6."}, "notes": ["Spin–orbit coupling, which is left out, may narrow this gap.", "In our tests on 257 tellurides, it took 0.2 eV off the gap in the median, and up to 0.6.", "Real 4f levels can lie within the gap, and absorb light below it.", "The gap with spin–orbit coupling isn't calculated, since our PAW files with 4f electrons in the core are only scalar-relativistic.", "Coordinates of k are in the reciprocal axes of the conventional cell.", "The remaining notes are on the crystal's structure and ground state.", "Tb and Tm are calculated as trivalent, with their 4f electrons held in the core, so those moments and levels are left out. Their PAW files are pslibrary's, regenerated with an added f projector that was set by agreement with VASP.", "Tm's empty 4f level may really lie below the conduction band, and narrow the gap."], "structure": {"cell": {"a": 7.728, "b": 4.461, "c": 8.816, "beta": 106.98}, "sites": [["Rb", "1a", 0, 0, 0], ["Rb", "1e", 0.5, 0.5, 0], ["Tb", "1f", 0, 0.5, 0.5], ["Tm", "1g", 0.5, 0, 0.5], ["Te", "2m", 0.2375, 0, 0.7016], ["Te", "2n", 0.2703, 0.5, 0.3002]], "relaxed_in": "r²SCAN+rVV10", "starting_structure": "a calculated one from the Alexandria database"}, "values": {"band_gap_eV": 1.94, "gap_type": "direct", "valence_top_at": "Γ", "conduction_bottom_at": "Γ", "least_direct_gap_eV": 1.94, "band_gap_with_spin_orbit_eV": null}, "ground_state": {"method": "r²SCAN+rVV10", "program": "our DFT code", "energy_above_hull_meV_per_atom": 0, "band_gap_eV": 1.58, "magnetic_order_without_4f_moments": "none"}, "notes_on_the_results": {"notes": ["The conduction bands are as low at the zone-boundary point k = (0.5, 0.5, −0.5), to within 0.01 eV."]}, "run_times": {"this_property": ["Our DFT code, HSE06 single point with band energies (8 atoms, 45 k-points, bands at 4 k-points): 2.5 min on 16 vCPUs (Intel Xeon)."]}}